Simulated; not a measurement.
{"material": "amorphous Zr₅₃Ta₄₇ oxide", "nominal_atomic_percent": {"O": 69.09, "Ta": 14.53, "Zr": 16.38}, "how_its_cells_were_made": "The learned potential PET-MAD-S 1.6 cooled 6 melts of about 97 atoms (starting temperature 4000 to 4300 K) at 88 to 95 K/ps, with its pressure corrected to DFT's, to 45% of their starting temperature, and then to 300 K in a few ps. VASP, in r²SCAN+rVV10 without spin, then relaxed each glass's atoms and volume at 0 K. Springs kept the hot anions from pairing. So fast a quench leaves more disorder than a real glass has, and the composition may really crystallise or unmix.", "cell": "Number 2 of 6. One cell's values scatter about the glass's.", "atoms_in_the_cell": {"O": 67, "Ta": 14, "Zr": 16}, "structure": {"method": "A learned potential's quench, last relaxed in r²SCAN+rVV10 by our DFT code.", "cubic_cell_side_angstrom": 10.709, "positions_angstrom": {"O": [[4.13, 0.1, 2.29], [0.83, 9.83, 10.69], [6.1, 0.34, 10.09], [6.54, 0.91, 2.24], [0.85, 1.58, 1.14], [8.58, 9.65, 4.82], [8.14, 4.96, 10.25], [4.32, 2.86, 0.84], [2.04, 5.18, 5.55], [2.6, 8.65, 1.42], [0.41, 10.01, 8.19], [6.31, 4.91, 1.94], [8.62, 3.01, 1.75], [7.89, 8.12, 6.6], [4.45, 6.3, 5.58], [5.51, 8.46, 5.94], [8.97, 6.07, 3.26], [5.08, 5.04, 10.14], [8.25, 0.01, 7.27], [5.5, 4.7, 7.5], [4.56, 6.92, 8.07], [7.06, 8.14, 3.16], [10.55, 7.47, 7.66], [8.79, 7.01, 0.65], [0.2, 10.48, 5.65], [2.24, 7.31, 6.99], [1.22, 2.72, 9.62], [1.4, 2.77, 6.17], [3.08, 9.72, 5.89], [1.07, 3.28, 3.49], [4.08, 6.49, 1.32], [4.55, 2.48, 8.72], [5.23, 0.81, 6.92], [6.27, 2.37, 5.09], [3.38, 9.1, 9.27], [1.32, 10.54, 3.26], [4.42, 3.42, 3.34], [4.25, 8.24, 3.44], [9.92, 8.97, 2.56], [6.62, 7.29, 9.48], [3.01, 0.98, 10.39], [10.54, 4.41, 1.16], [3.14, 1.67, 4.54], [2.58, 0.85, 7.86], [9.33, 0.69, 10.54], [10.65, 5.09, 9.25], [2.46, 4.16, 8.34], [2.45, 6.63, 9.74], [1.09, 6.53, 1.72], [5.82, 10.44, 4.34], [10.53, 5.01, 6.67], [7.13, 2.92, 7.83], [10.14, 7.65, 5.13], [1.98, 7.45, 4.38], [3.05, 5.21, 3.1], [8.73, 8.78, 9.3], [5.41, 8.7, 0.46], [3.95, 3.61, 6.03], [9.67, 1.27, 3.22], [7.71, 9.71, 0.9], [6.78, 2.9, 10.4], [2.56, 4.44, 0.42], [7.13, 6.13, 5.15], [7.79, 5.61, 7.94], [5.9, 9.49, 8.2], [10.21, 2.11, 8.02], [0.16, 7.44, 10.21]], "Ta": [[10.21, 10.33, 3.83], [1.06, 5.59, 0.05], [0.68, 6.58, 6.05], [2.66, 7.16, 2.57], [3.76, 8.09, 5.26], [3.18, 2.88, 9.96], [4.49, 4.57, 1.69], [10.55, 2.73, 2.16], [6.67, 4.3, 9.18], [2.72, 3.68, 4.48], [6.87, 9.18, 9.83], [8.24, 7.39, 4.39], [5.6, 2.73, 6.76], [0.6, 3.56, 7.76]], "Zr": [[6.68, 10.1, 6.18], [2.02, 0.71, 6.01], [5.94, 9.54, 2.33], [0.33, 0.89, 9.57], [3.52, 5.43, 7.16], [7.55, 1.37, 0.59], [2.32, 10.6, 1.49], [9.01, 6.58, 9.25], [5.08, 1.47, 3.6], [4.48, 7.18, 10.06], [9.57, 9.37, 6.91], [9.7, 8.89, 0.6], [1.5, 8.4, 8.95], [6.34, 6.72, 6.92], [8.32, 5.13, 1.6], [4.35, 0.19, 8.76]]}}, "density": {"method": "The volume that VASP's r²SCAN+rVV10 gave after the learned potential's quench.", "known_error": "It was 4% from the measured density (root mean square) in 45 oxide glasses and dense films.", "g_per_cm3": 6.85}, "thermal_conductivity": {"method": "Calculated by the harmonic theory of Allen and Feldman, in r²SCAN+rVV10 without spin, by our plane-wave PAW DFT code. That relaxed the cell's atoms again at its volume, to 0.003 eV/Å, and found its force constants by perturbation theory, at 500 eV and Γ. They were interpolated to 4×4×4 wavevectors, with the long-ranged forces of the Born charges. A mode's diffusivity sums its couplings to the others by the heat flux, and we gave that sum's delta function a Gaussian's standard deviation of 1.2 meV, which is four spacings of the lower half of the modes. The modes have Bose–Einstein statistics, and the structure is frozen at every temperature. Anharmonicity, the long free paths of sound waves, any electrons' heat and a film's interfaces are left out.", "known_error": "It usually reads low, and it failed its check on films. For about 55 bulk oxide glasses at room temperature, it gave a median 0.8 of the measured value, and 0.65 to 1.1 for eight in ten. About a quarter of those were measured as diffusivities, which we multiplied by our own heat capacities. For 19 oxide and nitride films the median was 0.8 too, but that range was 0.5 to 1.6, and it predicted the changes between one laboratory's films no better than assuming none. In–Zn and In–Ga–Zn oxides read 0.45 to 0.75, and no oxide of Hf or Zr could be checked. Other temperatures are nearly unchecked, and the cold values can be much lower still, as Si₃N₄'s was at 100 K.", "cautions": ["Some of these results are doubtful; see the notes after them."], "at_300_k_w_per_m_k": 0.885, "along_x_y_and_z_at_300_k_w_per_m_k": [0.879, 0.927, 0.848], "by_temperature_w_per_m_k": {"100 K": 0.444, "150 K": 0.611, "200 K": 0.733, "250 K": 0.821, "300 K": 0.885, "400 K": 0.966, "500 K": 1.01, "600 K": 1.04}, "notes_on_the_results": {"cautions": ["In this cell, the Bragg reflections are near or over our limit for a glass, so there may be some crystalline order.", "In this cell, some interpolated modes away from Γ are imaginary, and are left out."]}}, "dielectric_response": {"method": "Perturbation theory in r²SCAN+rVV10 by our DFT code, on a shifted 2×2×2 mesh, with the ions' part from the harmonic modes at Γ. One soft mode can dominate that part in a cell.", "known_error": "These weren't themselves checked against measurements. In 356 oxide cells both constants were a median 2% above those of a method in VASP, whose static constant erred by about 25% against measured oxides. That one was 1.6 to 1.8 times too high for five of nine films with much La or Zr, and only 0.4 to 0.6 of the four highest measured constants, those of Nb₂O₅, SrTa₂O₆, LaLuO₃ and a bismuth borate.", "electronic_dielectric_constant": 4.64, "static_dielectric_constant": 26.3, "mean_born_charges_e": {"O": -2.54, "Ta": 5.99, "Zr": 5.39}}, "run_times": ["r²SCAN+rVV10 relaxation, perturbation theory with a field and Allen–Feldman sums in our DFT code (97 atoms): 508 s on 16 vCPUs (AMD EPYC)."]}